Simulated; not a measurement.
{"formula": "Nb2RuAu", "space_group": "I4/mmm", "property": "optical response and colour of a metal", "method": {"name": "r²SCAN", "program": "dft", "known_error": "In our tests on 21 metals, its reflectance near 633 nm missed the measured one by 4 percentage points in the median, but by 19 to 28 in copper, TiN and AuAl₂, and in an earlier test by 38 in VN."}, "notes": ["The spectrum is that of independent particles, without local fields or spin–orbit coupling. The free electrons' damping isn't calculated, but taken as 0.1 eV. The transitions between bands are smeared by 0.1 eV, and their lifetimes, which would smooth peaks and dips, are left out.", "A reflectance is a flat surface's at normal incidence, and the colour is that of its mirror reflection in daylight. They and ε are means over polarisations. The film is free-standing and has that mean ε, and the sunlight is AM1.5G. The sphere is far smaller than the wavelength, and a value for a range is a mean over photon energy.", "r²SCAN puts the filled d bands of Au too high, so any transitions from them begin too low, in a true metal by some tenths of an eV.", "The lowest plasmon is taken as the first energy at which ε₁ rises through zero with an ε₂ under 2, or under 5 if that zero is sharp. The strongest peak of energy loss can lie far higher. Over 8 eV ε₁ often grazes zero, so the plasmon can be many eV wide, and another zero could have counted. Its energy hasn't been tested against measurement."], "structure": {"cell": {"a": 4.037, "c": 8.017}, "sites": [["Nb", "4d", 0, 0.5, 0.25], ["Ru", "2a", 0, 0, 0], ["Au", "2b", 0, 0, 0.5]], "relaxed_in": "r²SCAN", "starting_structure": "a calculated one from the Alexandria database"}, "values": {"unscreened_plasma_energy_of_free_electrons_eV": 6.19, "least_unscreened_plasma_energy_over_polarisations_eV": 5.7, "polarisation_of_plasmon_and_onset": "across c", "lowest_plasmon_eV": 13.14, "interband_onset_eV": null, "reflectance_percent": {"450 nm": 58, "550 nm": 64, "633 nm": 65, "650 nm": 65}, "permittivity_at_633_nm": {"ε1": -5.2, "ε2": 36}, "interband_ε2": {"0.5 eV": 51, "0.75 eV": 33, "1 eV": 27, "1.25 eV": 31, "1.5 eV": 37, "2 eV": 34, "3 eV": 20, "5 eV": 11}, "plasmonic_quality_−ε1/ε2_at_633_nm": 0.15, "colour_CIELAB": {"L*": 84, "a*": -2, "b*": 4, "C*": 5}, "sunlight_absorbed_by_an_opaque_piece_percent": 36, "daylight_through_a_10_nm_film_percent": 13, "width_of_hyperbolic_range_eV": 0.0, "absorption_of_a_small_sphere_in_water_um2_per_um3": {"400 to 700 nm": 11, "700 to 1350 nm": 3.7}, "mean_interband_ε2_from_800_to_2500_nm": 34}, "ground_state": {"method": "r²SCAN", "program": "dft", "energy_above_hull_meV_per_atom": 48, "magnetic_order": "none"}, "notes_on_the_results": {"notes": ["The free electrons' plasma energy is 6.19 eV (6.4 across c and 5.7 along c). The plasmon is given for light polarised across c, where the crystal conducts best. That polarisation's ε₁ first rises through zero at 1.26 eV, but with an ε₂ of 35 that is too damped to count as a plasmon. The lowest zero that is sharp, or has little loss, is the plasmon at 13.14 eV.", "Up to 8 eV, the mean ε₂ of the transitions between bands has a local peak of 42 at 1.7 eV. For light polarised across c, the ε₂ of the transitions between bands is already over 1 at 0.3 eV, the lowest energy that is looked at, so no onset is given. A clear window, in which it stays under 1 just above the plasmon, is looked for only where the plasmon lies under 5 eV.", "The absorption of a small sphere of it in water has no strong, clear peak between 0.5 and 5 eV, but rises to 46 μm² per μm³ by 5 eV. The sphere's plasmon needs ε₁ near −3.5 and a small ε₂.", "From 3.62 eV to 4.21 eV, ε₁ is negative for one polarisation and positive for another, and that is the widest of several such stretches. But to count as hyperbolic it has to be larger in size than ε₂ in both, and no such range is 0.05 eV wide. Within that stretch it comes nearest at 4.04 eV, where ε is −6.4 + 17i across c and 1.6 + 15i along c."]}, "run_times": {"this_property": ["r²SCAN single point with independent-particle optics (4 atoms, 972 k-points, 486-point k-mesh for the optics, 68 bands, k·p interpolation between the k-points): 16 s on 4 vCPUs (AMD EPYC)."]}}